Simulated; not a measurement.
{"formula": "PrFe4P12", "space_group": "Im-3", "property": "the elastic constants, and the bulk, shear and Young's moduli", "method": {"name": "small strains, starting from the crystal as relaxed in r²SCAN", "program": "VASP 6.6.1", "run_in": "r²SCAN", "as_run": ["VASP strained the relaxed crystal, in r²SCAN."], "in_general": "The cell is strained slightly along each independent direction, its atoms are relaxed, and the elastic constants are read from the stresses, in the ground state's own method and magnetic order. The moduli are Hill's means for a dense polycrystal at 0 K. They say how a perfect crystal gives at first, and nothing of when it yields or breaks. Our DFT code, VASP or ABINIT gives the forces and stresses, and our own scripts fit the constants to them. Outside our DFT code they also relax the atoms, and they correct VASP's stress for its cutoff.", "caveats": ["Our PAW files hold the 4f electrons of Pr in the core, as those of a trivalent ion, so its 4f moments and levels are left out unless a method treats that shell by name."]}, "notes": ["VASP strained the relaxed crystal, in r²SCAN."], "values": {"bulk_modulus_in_GPa": 165, "shear_modulus_in_GPa": 130, "Young's_modulus_in_GPa": 309}, "structure": {"cell": {"a": 7.796}, "sites": [["Pr", "2a", 0, 0, 0], ["Fe", "8c", 0.25, 0.25, 0.25], ["P", "24g", 0, 0.151, 0.3535]], "relaxed_in": "r²SCAN", "starting_structure": "a measured one from the Crystallography Open Database"}, "notes_on_the_results": {"notes": ["Elastic constants in GPa (atoms relaxed under strains of about 2%): C₁₁ = 347, C₁₂ = 73.3, C₄₄ = 125.", "A polycrystal, by Hill's mean: bulk modulus 165 GPa, shear modulus 130 GPa, Young's modulus 309 GPa, Poisson's ratio 0.19."]}, "run_times": {"this_calculation": ["The learned potential PET-OMat, finite-difference Hessian to precondition DFT's relaxation, 2 runs (17 atoms): 12 to 13 s each on 4 vCPUs (AMD EPYC).", "VASP, r²SCAN relaxation in a fixed cell for the elastic constants, 2 runs (17 atoms, 9×9×9 k-mesh, 3 steps): 42 to 44 min each on 32 vCPUs.", "Together these used 46 vCPU-hours."]}}